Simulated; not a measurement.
{"series": "A metal's adatom takes a ligand from the terrace and desorbs (the metal and its face: W on W(110); the element that it takes: Cl; the atoms of that element that it already has: 1; its other ligands, which are O atoms: 0)", "what_changes": "the atoms of that element on the cell's terrace", "about": "These values are gathered from the members' own records, and the series may have further members that aren't given here. A pair of members is compared in the methods that have both. The methods disagree on it if two put it in opposite orders, each by more than any stated margin, and it's otherwise too close to tell if one is within that margin. Signs are counted likewise. A percentage is null where the mean size is within the margin. Agreement between methods doesn't show that they're right.", "quantities": [{"quantity": "the barrier to the ligand's uptake, from the lowest earlier minimum, in eV", "methods_and_checks": ["Plane-wave PAW DFT on slabs in the DFT code, with no zero-point terms. A learned potential proposed the structures, r²SCAN+rVV10 converged them, and any other method is a single point on those. This sort of step hasn't been checked against measurements. In a related check of 14 measured bonds of H, O, Cl and I atoms to metals, r²SCAN+rVV10 overbound by a mean 12% (28% in the four with a halogen), where RPBE erred by 5%. RPBE has no dispersion term, so can put a state that dispersion binds, as it does a large adsorbed molecule, far too high. The methods' agreement is therefore also counted without it. Each member's path starts from just one arrangement. So a difference of several tenths of an eV, or as much as a barrier itself, may only reflect the side from which the ligand comes, or a missed path."], "members": [{"member": "1", "note": "Its own record lists a doubt. The barrier counts from before a move of 2.9 Å to the path's start, whose own saddle wasn't located. ", "r²SCAN+rVV10": 0.77, "rev-vdW-DF2": 0.67, "RPBE": 0.93}, {"member": "4", "note": "Its own record lists a doubt. ", "r²SCAN+rVV10": 0.74, "rev-vdW-DF2": 0.61, "RPBE": 0.87}], "agreement": {"margin": 0.03, "all methods but RPBE": {"on_each_member's_sign": {"agree": 2, "disagree": 0}, "on_each_pair's_order": {"agree": 0, "disagree": 0, "too_close_to_tell": 1}}, "all methods": {"on_each_member's_sign": {"agree": 2, "disagree": 0}, "on_each_pair's_order": {"agree": 0, "disagree": 0, "too_close_to_tell": 1}}, "rev-vdW-DF2 against r²SCAN+rVV10": {"on_each_member's_sign": {"agree": 2, "disagree": 0}, "on_each_pair's_order": {"agree": 0, "disagree": 0, "too_close_to_tell": 1}, "mean_difference": -0.115, "mean_absolute_difference_as_percent_of_the_mean_size": 15.2, "mean_absolute_difference_in_changes_between_members_as_percent_of_their_mean_size": 100.0}, "RPBE against r²SCAN+rVV10": {"on_each_member's_sign": {"agree": 2, "disagree": 0}, "on_each_pair's_order": {"agree": 0, "disagree": 0, "too_close_to_tell": 1}, "mean_difference": 0.145, "mean_absolute_difference_as_percent_of_the_mean_size": 19.2, "mean_absolute_difference_in_changes_between_members_as_percent_of_their_mean_size": 100.0}}}, {"quantity": "the reaction energy of the ligand's uptake, to the lowest adsorbed product found, in eV", "methods_and_checks": ["Plane-wave PAW DFT on slabs in the DFT code, with no zero-point terms. A learned potential proposed the structures, r²SCAN+rVV10 converged them, and any other method is a single point on those. This sort of step hasn't been checked against measurements. In a related check of 14 measured bonds of H, O, Cl and I atoms to metals, r²SCAN+rVV10 overbound by a mean 12% (28% in the four with a halogen), where RPBE erred by 5%. RPBE has no dispersion term, so can put a state that dispersion binds, as it does a large adsorbed molecule, far too high. The methods' agreement is therefore also counted without it."], "members": [{"member": "1", "note": "Its own record lists a doubt.", "r²SCAN+rVV10": 0.02, "rev-vdW-DF2": -0.09, "RPBE": 0.06}, {"member": "4", "note": "Its own record lists a doubt.", "r²SCAN+rVV10": 0.01, "rev-vdW-DF2": -0.08, "RPBE": 0.05}], "agreement": {"margin": 0.03, "all methods but RPBE": {"on_each_member's_sign": {"agree": 0, "disagree": 0, "too_close_to_tell": 2}, "on_each_pair's_order": {"agree": 0, "disagree": 0, "too_close_to_tell": 1}}, "all methods": {"on_each_member's_sign": {"agree": 0, "disagree": 2}, "on_each_pair's_order": {"agree": 0, "disagree": 0, "too_close_to_tell": 1}}, "rev-vdW-DF2 against r²SCAN+rVV10": {"on_each_member's_sign": {"agree": 0, "disagree": 0, "too_close_to_tell": 2}, "on_each_pair's_order": {"agree": 0, "disagree": 0, "too_close_to_tell": 1}, "mean_difference": -0.1, "mean_absolute_difference_as_percent_of_the_mean_size": null, "mean_absolute_difference_in_changes_between_members_as_percent_of_their_mean_size": null}, "RPBE against r²SCAN+rVV10": {"on_each_member's_sign": {"agree": 0, "disagree": 0, "too_close_to_tell": 2}, "on_each_pair's_order": {"agree": 0, "disagree": 0, "too_close_to_tell": 1}, "mean_difference": 0.04, "mean_absolute_difference_as_percent_of_the_mean_size": null, "mean_absolute_difference_in_changes_between_members_as_percent_of_their_mean_size": null}}}, {"quantity": "the desorption energy of the lowest adsorbed product found, in eV", "methods_and_checks": ["Plane-wave PAW DFT on slabs in the DFT code, with no zero-point terms. A learned potential proposed the structures, r²SCAN+rVV10 converged them, and any other method is a single point on those. This sort of step hasn't been checked against measurements. In a related check of 14 measured bonds of H, O, Cl and I atoms to metals, r²SCAN+rVV10 overbound by a mean 12% (28% in the four with a halogen), where RPBE erred by 5%. RPBE has no dispersion term, so can put a state that dispersion binds, as it does a large adsorbed molecule, far too high. The methods' agreement is therefore also counted without it."], "members": [{"member": "1", "note": "Its own record lists a doubt.", "r²SCAN+rVV10": 6.95, "rev-vdW-DF2": 7.06, "RPBE": 5.57}, {"member": "4", "note": "Its own record lists a doubt.", "r²SCAN+rVV10": 6.98, "rev-vdW-DF2": 7.07, "RPBE": 5.48}], "agreement": {"margin": 0.03, "all methods but RPBE": {"on_each_member's_sign": {"agree": 2, "disagree": 0}, "on_each_pair's_order": {"agree": 0, "disagree": 0, "too_close_to_tell": 1}}, "all methods": {"on_each_member's_sign": {"agree": 2, "disagree": 0}, "on_each_pair's_order": {"agree": 0, "disagree": 0, "too_close_to_tell": 1}}, "rev-vdW-DF2 against r²SCAN+rVV10": {"on_each_member's_sign": {"agree": 2, "disagree": 0}, "on_each_pair's_order": {"agree": 0, "disagree": 0, "too_close_to_tell": 1}, "mean_difference": 0.1, "mean_absolute_difference_as_percent_of_the_mean_size": 1.4, "mean_absolute_difference_in_changes_between_members_as_percent_of_their_mean_size": 66.7}, "RPBE against r²SCAN+rVV10": {"on_each_member's_sign": {"agree": 2, "disagree": 0}, "on_each_pair's_order": {"agree": 0, "disagree": 0, "too_close_to_tell": 1}, "mean_difference": -1.44, "mean_absolute_difference_as_percent_of_the_mean_size": 20.7, "mean_absolute_difference_in_changes_between_members_as_percent_of_their_mean_size": 400.0}}}, {"quantity": "the reaction energy, to the product in the gas, in eV", "methods_and_checks": ["Plane-wave PAW DFT on slabs in the DFT code, with no zero-point terms. A learned potential proposed the structures, r²SCAN+rVV10 converged them, and any other method is a single point on those. This sort of step hasn't been checked against measurements. In a related check of 14 measured bonds of H, O, Cl and I atoms to metals, r²SCAN+rVV10 overbound by a mean 12% (28% in the four with a halogen), where RPBE erred by 5%. RPBE has no dispersion term, so can put a state that dispersion binds, as it does a large adsorbed molecule, far too high. The methods' agreement is therefore also counted without it."], "members": [{"member": "1", "note": "Its own record lists a doubt.", "r²SCAN+rVV10": 6.97, "rev-vdW-DF2": 6.96, "RPBE": 5.62}, {"member": "4", "note": "Its own record lists a doubt.", "r²SCAN+rVV10": 6.99, "rev-vdW-DF2": 6.99, "RPBE": 5.53}], "agreement": {"margin": 0.03, "all methods but RPBE": {"on_each_member's_sign": {"agree": 2, "disagree": 0}, "on_each_pair's_order": {"agree": 0, "disagree": 0, "too_close_to_tell": 1}}, "all methods": {"on_each_member's_sign": {"agree": 2, "disagree": 0}, "on_each_pair's_order": {"agree": 0, "disagree": 0, "too_close_to_tell": 1}}, "rev-vdW-DF2 against r²SCAN+rVV10": {"on_each_member's_sign": {"agree": 2, "disagree": 0}, "on_each_pair's_order": {"agree": 0, "disagree": 0, "too_close_to_tell": 1}, "mean_difference": -0.005, "mean_absolute_difference_as_percent_of_the_mean_size": 0.1, "mean_absolute_difference_in_changes_between_members_as_percent_of_their_mean_size": null}, "RPBE against r²SCAN+rVV10": {"on_each_member's_sign": {"agree": 2, "disagree": 0}, "on_each_pair's_order": {"agree": 0, "disagree": 0, "too_close_to_tell": 1}, "mean_difference": -1.4, "mean_absolute_difference_as_percent_of_the_mean_size": 20.1, "mean_absolute_difference_in_changes_between_members_as_percent_of_their_mean_size": null}}}]}